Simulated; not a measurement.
{"formula": "Sc5Ni2RhIn2", "space_group": "P4/mbm", "property": "orbital make-up of the electronic states", "method": {"name": "r²SCAN, with Löwdin's projections of the states", "program": "our DFT code", "known_error": "In our tests on 61 crystals, our DFT code and VASP agreed within 0.05 eV on a centre and 1 point on a share nine times in ten, but another choice of orbitals often changes a share by 10 to 60% of itself, and typically moves a centre by 0.1 eV, or by 0.3 for an early metal's d and 0.7 for a metal's p."}, "notes": ["Our DFT code projects the states on free atoms' orbitals, made orthogonal by Löwdin's method, and our own script averages over energy, so counts and shares are approximate.", "A shell's centre is the mean energy of the middle 80% of its filled states, over all its element's atoms, and its marks are the means around their 10% and 90% points. Its count includes its share of the bonds, so a formally empty shell has one too.", "Energies are from the Fermi level, and states are counted down to −12 eV, or −17 for Sc 3d, In 5s and In 5p. A shell may have gaps between its marks, so its centre is a mean and needn't be a level. Weight in a distant band can pull a mark far out, and the centre too.", "Densities of states are of both spins, and are converged to about 5%, except beside narrow peaks and in dips. Those at the Fermi level are averaged over about 0.1 eV, so beside a steep edge they take in its tail.", "The rest of the states lies in shells that aren't named, such as most elements' outer s, or in no orbital, as between the atoms. Most metals' empty p shells aren't projected on, so their neighbours' counts and shares take in part of that weight.", "The d shell of Sc is wide enough to take in part of the neighbours' states, so its weight in the filled states and at the Fermi level can be too high.", "These states are calculated without spin–orbit coupling, which would split In 5p."], "values": {"filled_shells": {"Sc 3d": {"electrons_per_atom": 1.9, "centre_eV": -2.06, "lower_mark_eV": -4.0, "upper_mark_eV": -0.3}, "Ni 3d": {"electrons_per_atom": 8.9, "centre_eV": -2.35, "lower_mark_eV": -3.0, "upper_mark_eV": -1.6}, "Rh 4d": {"electrons_per_atom": 8.5, "centre_eV": -2.78, "lower_mark_eV": -3.6, "upper_mark_eV": -1.7}, "In 5s": {"electrons_per_atom": 1.2, "centre_eV": -5.94, "lower_mark_eV": -7.6, "upper_mark_eV": -2.5}, "In 5p": {"electrons_per_atom": 2.6, "centre_eV": -2.62, "lower_mark_eV": -5.5, "upper_mark_eV": -0.7}}, "states_at_the_fermi_level_per_eV_per_atom": 0.63, "mean_states_per_eV_per_atom_in_ranges_from_the_fermi_level": {"−1.5 to 0 eV": 0.59, "−0.3 to 0 eV": 0.53, "0 to 0.3 eV": 0.69, "0 to 1.5 eV": 0.84}, "shares_at_the_fermi_level_percent": {"Sc 3d": 56, "In 5p": 9, "Rh 4d": 8, "Ni 3d": 7, "In 5s": 1, "the rest": 19}, "states_at_the_fermi_level_per_eV_per_atom_of_its_element": {"Sc 3d": 0.71, "Ni 3d": 0.21, "Rh 4d": 0.5, "In 5s": 0.046, "In 5p": 0.28}}, "structure": {"cell": {"a": 10.837, "c": 3.235}, "sites": [["Sc", "2c", 0, 0.5, 0.5], ["Sc", "8j", 0.0667, 0.1979, 0.5], ["Ni", "4g", 0.3681, 0.8681, 0], ["Rh", "2a", 0, 0, 0], ["In", "4g", 0.1748, 0.6748, 0]], "relaxed_in": "r²SCAN", "starting_structure": "a calculated one from the Alexandria database"}, "ground_state": {"method": "r²SCAN", "program": "our DFT code", "energy_above_hull_meV_per_atom": 73, "magnetic_order": "none"}, "notes_on_the_results": {"notes": ["Within 1.5 eV of the Fermi level the density of states, per eV and atom and averaged over about 0.1 eV, is highest (1.19) at the upper end of that range. Within 1.5 eV of the Fermi level it is lowest (0.38) at −0.60 eV."]}, "run_times": {"this_property": ["Our DFT code, r²SCAN single point with density of states, 2 runs (20 atoms, 176 k-points, 720-point k-mesh for the density of states, spin-polarised): 3.8 to 5.2 min each on 16 vCPUs (Intel Xeon)."]}}